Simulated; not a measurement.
{"formula": "C14H8Br2O2", "space_group": "P2_12_12", "property": "relaxed structure and formation energy", "method": {"name": "r²SCAN+rVV10", "program": "dft", "known_error": "On molecular and organic crystals with hydrogen in our tests, none with a Hubbard U, it put 14 formation energies 0.1 eV per atom below their measured enthalpies, and made volumes 5% too small, on average. Its competing phases and elements may have used any of our builds. Put on one zero, their energies agreed within 0.13 meV per atom in nine of ten, but about one magnetic run in fifty ended in another state."}, "notes": ["The hull is built from a list of measured and predicted phases of these elements, in the same method. Most of those were relaxed by a learned potential and then loosely by DFT, which in a few left the potential's cell as it was.", "The formation energy leaves out zero-point energy, which matters with so much hydrogen.", "The cohesive energy is relative to free atoms, and not to free molecules.", "An organic compound can lie far above the hull and still keep, since its bonds change only over high barriers.", "The groups are judged by their atoms' distances, and leave out bonds to metals.", "A label such as C1 counts that element's sites, in the structure's order.", "The formation energy is relative to graphite, H₂ molecules, O₂ molecules and solid Br₂.", "Our list of phases has no other structure of this formula, so none was compared.", "In a crystal of molecules, the gap in r²SCAN+rVV10 was typically 35 to 45% narrower than by G₀W₀ in our tests."], "structure": {"cell": {"a": 5.82, "b": 26.163, "c": 3.833}, "sites": [["C", "4c", 0.006, 0.12, 0.4877], ["C", "4c", 0.0504, 0.9728, 0.4033], ["C", "4c", 0.0713, 0.6033, 0.187], ["C", "4c", 0.087, 0.0701, 0.5357], ["C", "4c", 0.1349, 0.1615, 0.5971], ["C", "4c", 0.1536, 0.6523, 0.2451], ["C", "4c", 0.2028, 0.5622, 0.2964], ["H", "4c", 0.0905, 0.4033, 0.056], ["H", "4c", 0.0733, 0.2001, 0.5582], ["H", "4c", 0.1581, 0.8739, 0.3606], ["H", "4c", 0.1412, 0.5239, 0.2484], ["O", "4c", 0.2338, 0.9674, 0.2523], ["Br", "4c", 0.0303, 0.2917, 0.0995]], "relaxed_in": "r²SCAN+rVV10", "before_relaxation": {"source": "a measured one from the Crystallography Open Database", "space_group": "P2_12_12", "cell": {"a": 6.006, "b": 26.006, "c": 4.038}, "sites": [["C", "4c", 0.0122, 0.1203, 0.4729], ["C", "4c", 0.046, 0.9724, 0.3713], ["C", "4c", 0.0858, 0.602, 0.2091], ["C", "4c", 0.0882, 0.07, 0.5106], ["C", "4c", 0.1363, 0.1612, 0.5902], ["C", "4c", 0.1637, 0.6512, 0.2572], ["C", "4c", 0.2118, 0.5615, 0.329], ["H", "4c", 0.0507, 0.4039, 0.0967], ["H", "4c", 0.0845, 0.1955, 0.5659], ["H", "4c", 0.1259, 0.8734, 0.3658], ["H", "4c", 0.1599, 0.5273, 0.3004], ["O", "4c", 0.2216, 0.9657, 0.2289], ["Br", "4c", 0.0147, 0.2933, 0.1028]]}}, "values": {"formation_energy_eV_per_atom": -0.075, "energy_above_hull_meV_per_atom": 268, "cohesive_energy_eV_per_atom": 5.28, "band_gap_eV": 2.34, "gap_is_direct": true, "least_direct_gap_eV": 2.34, "density_g_per_cm3": 2.09, "volume_Å3_per_atom": 11.22, "magnetic_order": "none", "covalent_groups_of_non_metals_per_formula_unit": {"C14H8Br2O2": 1}, "dimensions_of_bonding": 0, "is_polar": false, "nearest_neighbours_Å": {"C–H": 1.08, "C–O": 1.22, "C–C": 1.38, "C–Br": 1.9}, "neighbours": {"C1, C3, C5 and C7": "1 H at 1.08 Å and 2 C at 1.38 to 1.40 Å (C–C–C 118 to 121°)", "C2": "1 O at 1.22 Å and 2 C at 1.47 and 1.54 Å", "C4": "3 C (2 at 1.40 and 1 at 1.47 Å)", "C6": "2 C at 1.39 Å (122° apart) and 1 Br at 1.90 Å", "H1, H2, H3 and H4": "1 C at 1.08 Å", "O": "1 C at 1.22 Å", "Br": "1 C at 1.90 Å"}, "lowest_mixture_of_other_formulas": [{"formula": "C", "share_of_atoms": 0.519}, {"formula": "(H3O)Br", "space_group": "R3m", "share_of_atoms": 0.385, "formation_energy_eV_per_atom": -0.827, "structure_is_from": "the Materials Project"}, {"formula": "CH4", "space_group": "I-43m", "share_of_atoms": 0.096, "formation_energy_eV_per_atom": -0.258, "structure_is_from": "the Materials Project"}], "energy_above_that_mixture_meV_per_atom": 268}, "measured": ["Measured at 93 K: a = 6.006 Å, b = 26.006 Å and c = 4.038 Å (Felsmann et al., Crystal Growth & Design, 2011; COD 4500395). The relaxed volume is 7.5% smaller. In the measured cell, the relaxed fractional coordinates put every atom but H within 0.15 Å of its measured place, and every H within 0.30 Å. A measured place of H is often rough, above all where it was found with X-rays, which hardly see H and put it too near the atom that it is bonded to."], "notes_on_the_results": {"notes": ["DFT reaches this structure both by itself and after a learned potential has taken the relaxation's first steps. No distortion of lower symmetry was looked for, except any that an order of spins or orbitals brings, so the crystal may be unstable against one.", "Its volume ends 7% smaller than in the measured structure from which it began. The calculation leaves out thermal and zero-point expansion.", "The strongest bonds, judged by their lengths, form separate C₁₄H₈O₂Br₂ groups, and the shortest contact between those is H–H at 2.06 Å. Between atoms other than H it is C–O at 3.18 Å.", "No moments survive from a start with parallel spins.", "The band gap is direct, at the zone-boundary point k = (0.5, 0, 0). Here k is in the reciprocal axes of the conventional cell."]}, "run_times": {"relaxation_and_ground_state": ["The learned potential PET-MAD, first guess at the structure, which DFT may not use (52 atoms): 30 s on 4 vCPUs (AMD EPYC).", "r²SCAN+rVV10 single point, 2 runs (52 atoms, spin-polarised): 22 s (18 k-points) and 35 s (20 k-points) on 16 vCPUs (Intel Xeon).", "r²SCAN+rVV10 relaxation, 4 runs (52 atoms): from 23 s (20 k-points, 2 steps) to 52 s (70 k-points, 2 steps) on 16 vCPUs (Intel Xeon), summing to 2.6 min.", "r²SCAN+rVV10 single point with band energies, 2 runs (52 atoms, 20 k-points): 23 s (bands at 8 k-points) and 42 s (bands at 50 k-points) on 16 vCPUs (Intel Xeon).", "Together these used 76 vCPU-minutes."]}}